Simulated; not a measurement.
{"formula": "Fe2Pt6B", "space_group": "Fm-3m", "property": "Bader charges", "method": {"name": "r²SCAN, with Bader's analysis of the density", "program": "our DFT code", "known_error": "In our tests on over 100 crystals, our DFT code's and VASP's mean charges of an element differed by 0.01 e in the median, and by about 0.3 e at most, in perchlorates, where our DFT code's match a calculation with all the electrons."}, "notes": ["A Bader charge is not an oxidation state: in a salt it's usually smaller, and in an alloy it also counts how the atoms share the space.", "Our own script averages the atoms' charges, and gives any maximum of the density on a bond between two like atoms of a non-metal or metalloid to those atoms.", "Electrons between the atoms, as in an electride, count as an atom's unless the density has a maximum there.", "The values leave out spin–orbit coupling.", "The remaining notes are on the crystal's structure and ground state.", "r²SCAN puts the magnetic metals Cr, Fe and Co too low in energy beside many of their compounds, so one that has been made can seem unstable, most of all where that element is among its competing phases.", "r²SCAN can give a metal moments that are too large, or that the real one lacks, and can choose the wrong order."], "caution": "The crystal's structure or ground state is in some doubt; see the notes after the results.", "values": {"mean_charges_e": {"Fe": 1.02, "Pt": -0.43, "B": 0.56}, "mean_basin_volumes_Å3": {"Fe": 10.5, "Pt": 17.2, "B": 4.5}}, "structure": {"cell": {"a": 8.013}, "sites": [["Fe", "8c", 0.25, 0.25, 0.25], ["Pt", "24e", 0.2574, 0, 0], ["B", "4a", 0, 0, 0]], "relaxed_in": "r²SCAN", "starting_structure": "a calculated one from the Alexandria database"}, "ground_state": {"method": "r²SCAN", "program": "our DFT code", "energy_above_hull_meV_per_atom": 45, "magnetic_order": "antiferromagnetic"}, "notes_on_the_results": {"notes": ["The remaining notes are on the crystal's structure and ground state.", "In its magnetic order, a distortion strains the crystal by up to 0.6%, which is averaged out in the structure that is given."]}, "run_times": {"this_property": ["Our DFT code, r²SCAN single point with Bader charges (18 atoms, 384 k-points, spin-polarised): 69 s on 16 vCPUs (AMD EPYC)."]}}